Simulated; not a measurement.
{"formula": "Zr4AuC2P", "space_group": "P-6m2", "property": "optical response and colour of a metal", "method": {"name": "r²SCAN", "program": "dft", "known_error": "In our tests on 21 metals, its reflectance near 633 nm missed the measured one by 4 percentage points in the median, but by 19 to 28 in copper, TiN and AuAl₂, and in an earlier test by 38 in VN."}, "notes": ["The spectrum is that of independent particles, without local fields or spin–orbit coupling. The free electrons' damping isn't calculated, but taken as 0.1 eV. The transitions between bands are smeared by 0.1 eV, and their lifetimes, which would smooth peaks and dips, are left out.", "A reflectance is a flat surface's at normal incidence, and the colour is that of its mirror reflection in daylight. They and ε are means over polarisations. The film is free-standing and has that mean ε, and the sunlight is AM1.5G. The sphere is far smaller than the wavelength, and a value for a range is a mean over photon energy. The dip is the lowest clear local minimum from 390 to 750 nm, and its place is only rough.", "The lowest plasmon is taken as the first energy at which ε₁ rises through zero with an ε₂ under 2, or under 5 if that zero is sharp. The strongest peak of energy loss can lie far higher. Over 8 eV ε₁ often grazes zero, so the plasmon can be many eV wide, and another zero could have counted. Its energy hasn't been tested against measurement."], "structure": {"cell": {"a": 3.417, "c": 12.987}, "sites": [["Zr", "2g", 0, 0, 0.3632], ["Zr", "2h", "1/3", "2/3", 0.1657], ["Au", "1a", 0, 0, 0], ["C", "2i", "2/3", "1/3", 0.2632], ["P", "1d", "1/3", "2/3", 0.5]], "relaxed_in": "r²SCAN", "starting_structure": "a calculated one from the Open Quantum Materials Database"}, "values": {"unscreened_plasma_energy_of_free_electrons_eV": 3.01, "least_unscreened_plasma_energy_over_polarisations_eV": 1.67, "polarisation_of_plasmon_and_onset": "across c", "lowest_plasmon_eV": 17.12, "interband_onset_eV": null, "reflectance_percent": {"450 nm": 44, "550 nm": 40, "633 nm": 29, "650 nm": 31}, "permittivity_at_633_nm": {"ε1": 3.6, "ε2": 6.6}, "dip_in_reflectance": {"wavelength_nm": 630, "reflectance_percent": 29}, "interband_ε2": {"0.5 eV": 38, "0.75 eV": 39, "1 eV": 53, "1.25 eV": 38, "1.5 eV": 17, "2 eV": 6.8, "3 eV": 15, "5 eV": 8.5}, "colour_CIELAB": {"L*": 68, "a*": -6, "b*": -7, "C*": 9}, "sunlight_absorbed_by_an_opaque_piece_percent": 47, "daylight_through_a_10_nm_film_percent": 38, "width_of_hyperbolic_range_eV": 0.0, "absorption_of_a_small_sphere_in_water_um2_per_um3": {"400 to 700 nm": 14, "700 to 1350 nm": 6.5}, "mean_interband_ε2_from_800_to_2500_nm": 39}, "ground_state": {"method": "r²SCAN", "program": "dft", "energy_above_hull_meV_per_atom": 52, "magnetic_order": "none"}, "notes_on_the_results": {"notes": ["The free electrons' plasma energy is 3.01 eV (3.5 across c and 1.7 along c). The plasmon is given for light polarised across c, where the crystal conducts best. That polarisation's ε₁ first rises through zero at 0.43 eV, but with an ε₂ of 38 that is too damped to count as a plasmon. The lowest zero that is sharp, or has little loss, is the plasmon at 17.12 eV.", "Up to 8 eV, the mean ε₂ of the transitions between bands has local peaks of 60 at 1.1 eV and 16 at 3.3 eV. For light polarised across c, the ε₂ of the transitions between bands is already over 1 at 0.3 eV, the lowest energy that is looked at, so no onset is given. A clear window, in which it stays under 1 just above the plasmon, is looked for only where the plasmon lies under 5 eV.", "Between 0.5 and 5 eV, a small sphere of it in water absorbs with its most prominent peak at 1.81 eV, where its cross-section for each volume is 25 μm² per μm³ and ε is −2.1 + 6.4i for the polarisation that absorbs most. By 5 eV that cross-section has risen further, to 48. The sphere's plasmon needs ε₁ near −3.5 and a small ε₂.", "From 5.31 eV to 6.16 eV, ε₁ is negative for one polarisation and positive for another, and that is the widest of several such stretches. But to count as hyperbolic it has to be larger in size than ε₂ in both, and no such range is 0.05 eV wide. Within that stretch it comes nearest at 5.52 eV, where ε is −0.66 + 7.8i across c and 2.1 + 8.7i along c."]}, "run_times": {"this_property": ["r²SCAN single point with independent-particle optics (8 atoms, 676 k-points, 101 bands, k·p interpolation between the k-points): 2.0 min on 4 vCPUs (Intel Xeon)."]}}